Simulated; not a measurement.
{"molecule": "ReI3", "what": "The cross section and rate for the ionisation of rhenium triiodide by electrons, with its polarisability, in the gas", "formula": "I3Re", "about": "Each species is calculated as one molecule in vacuum, in its lowest form found. Molecules are chosen to fill series, and some have never been made.", "series": ["The ions of MI3, in the gas", "The ions of ReX3, in the gas", "The ions of ReIₙ, in the gas"], "method": {"structure": "The lowest form found of the neutral, a quintet, from starts that the learned potential OrbMol-v2 proposed. It was relaxed in ωB97X-D3(BJ), in PySCF.", "cross_section": "The binary-encounter-Bethe (BEB) model of Kim and Rudd (Phys. Rev. A 50, 3954), a formula with no fitted constant, on the binding and kinetic energies of Hartree–Fock orbitals from PySCF 2.15.1. Those are in def2-TZVP. The level with the largest share (84%) of the orbital that ωB97X-D3(BJ)'s ion lacks is moved to ωB97M-V's vertical ionisation energy, as is any that lies above that, and the others keep Hartree–Fock's energies, which are often too deep. The rates depend strongly on those levels, so they're rougher than the peak. It's the total over all the ions that a collision gives, but leaves out excitation followed by autoionisation. Orbitals of like energies are listed together. Atoms beyond Ne have that basis uncontracted, and SBKJC core potentials, after Huo and Kim (Chem. Phys. Lett. 319, 576). Ionisation from those cores is left out.", "on_G₀W₀'s_levels": "The same sum, on ωB97X-D3(BJ)'s orbitals in that basis, with their binding energies from PySCF's G₀W₀ (density-fitted, by analytic continuation), and with no level moved. Each estimates a band of the photoelectron spectrum, without spin–orbit coupling, though beyond about 20 eV a real band often breaks up into satellites. Levels that DFT puts deeper than 40 eV only keep DFT's energies, and are marked so. A level's make-up is Löwdin's, in the free atoms' orbitals. Each spin has levels of its own, which only roughly stand for the ion's multiplets.", "dipole_and_polarisability": "ωB97M-V without its VV10 term, in PySCF, with all electrons in x2c-TZVPPall and diffuse functions. The polarisability is the electronic part alone, from the dipole in small static fields."}, "checks_against_measurements": ["On 1 measured peak cross section of a transition metal's compound, BEB on Hartree–Fock's levels is off by 0.30 Å² (2.0%), but that is too few to judge. BEB on G₀W₀'s levels is off by 9.7%.", "The rates, and the cross sections away from the peak, aren't checked.", "On 23 measured first photoelectron bands of transition metals' compounds (mostly closed shells), G₀W₀ is off by a mean of 0.25 eV (2.6%) and at most 0.7 eV, which passes the limit of 5% that was set beforehand. Their deeper levels aren't checked.", "On 16 measured polarisabilities (of hydrides, halides, three metallocenes and OsO4), ωB97M-V is off by a mean of 0.31 Å³ (3.6%), which passes the limit of 6% that was set beforehand, as do its trends. It had no case like this one, so this counts as unchecked."], "vertical_ionisation_energy_eV": {"ωB97M-V": 8.16, "PBE0-D3(BJ)": 7.88, "r²SCAN-D4": 7.71, "B2GP-PLYP-D3(BJ)": 7.7, "CCSD(T)": 7.85}, "Hartree–Fock_orbitals_[binding_eV,kinetic_eV,electrons]": [[9.3, 25.3, 1, "moved to the ionisation energy"], [9.9, 14.4, 2], [9.9, 21.7, 1], [10.0, 19.2, 1], [10.6, 13.7, 1], [11.0, 13.0, 3], [11.2, 12.6, 2], [11.5, 12.7, 1], [11.5, 14.7, 1], [11.9, 17.6, 1], [12.3, 19.2, 1], [13.0, 26.5, 1], [13.5, 15.4, 1], [13.5, 27.7, 1], [14.6, 37.5, 1], [14.9, 44.9, 2], [15.6, 39.1, 1], [24.4, 11.5, 4], [25.0, 10.6, 2], [56.6, 54.3, 3], [63.6, 52.7, 3], [100.3, 40.1, 1], [105.2, 39.0, 1]], "BEB_cross_section_Å²": {"10 eV": 0.265, "12 eV": 1.84, "15 eV": 5.51, "20 eV": 10.7, "30 eV": 16.3, "50 eV": 19.5, "70 eV": 19.4, "100 eV": 17.9, "200 eV": 13.2, "500 eV": 7.38, "1000 eV": 4.38}, "its_peak": {"eV": 56, "Å²": 19.6}, "BEB_rate_coefficient_for_Maxwellian_electrons_m³_per_s": {"kT = 2 eV": {"value": 9.6e-16, "with_the_methods'_highest_and_lowest_ionisation_energies": [9.6e-16, 1.1e-15]}, "kT = 3 eV": {"value": 6.9e-15, "with_the_methods'_highest_and_lowest_ionisation_energies": [6.9e-15, 7.3e-15]}, "kT = 5 eV": {"value": 3.9e-14, "with_the_methods'_highest_and_lowest_ionisation_energies": [3.9e-14, 4e-14]}, "kT = 10 eV": {"value": 1.7e-13, "with_the_methods'_highest_and_lowest_ionisation_energies": [1.7e-13, 1.7e-13]}}, "on_G₀W₀'s_levels": {"G₀W₀_levels_[binding_eV,kinetic_eV,electrons,make-up]": [[8.1, 31.2, 1, "65% I 5p, 32% Re 5d"], [8.8, 29.6, 1, "70% I 5p, 30% Re 5d"], [9.0, 27.0, 1, "74% I 5p, 25% Re 5d"], [9.3, 14.4, 1, "99% I 5p"], [9.6, 14.7, 1, "99% I 5p"], [10.1, 15.2, 1, "86% I 5p"], [10.2, 12.5, 1, "98% I 5p"], [10.5, 13.3, 2, "98% I 5p"], [10.5, 15.3, 1, "82% I 5p"], [10.7, 13.1, 2, "98% I 5p"], [10.7, 39.3, 1, "70% Re 5d"], [11.0, 16.1, 1, "92% I 5p"], [11.2, 19.1, 1, "75% I 5p, 21% Re 5d"], [11.6, 22.1, 1, "66% I 5p, 30% Re 5d"], [11.6, 36.8, 1, "74% Re 5d, 26% I 5p"], [11.9, 33.8, 1, "69% Re 5d, 30% I 5p"], [12.2, 26.1, 1, "54% I 5p, 42% Re 5d"], [12.4, 27.8, 1, "45% Re 5d, 44% I 5p"], [12.5, 16.4, 1, "70% I 5p"], [13.1, 24.8, 1, "51% I 5p, 36% Re 5d"], [21.0, 11.6, 4, "95% I 5s"], [21.5, 10.7, 2, "82% I 5s"], [52.5, 54.0, 3, "99% Re 5p", "DFT's"], [55.3, 53.3, 3, "99% Re 5p", "DFT's"], [91.1, 40.5, 1, "99% Re 5s", "DFT's"], [93.2, 40.1, 1, "99% Re 5s", "DFT's"]], "BEB_cross_section_Å²": {"10 eV": 0.528, "12 eV": 2.81, "15 eV": 7.35, "20 eV": 13.0, "30 eV": 19.3, "50 eV": 22.6, "70 eV": 22.2, "100 eV": 20.4, "200 eV": 14.9, "500 eV": 8.28, "1000 eV": 4.9}, "its_peak": {"eV": 54, "Å²": 22.6}, "BEB_rate_coefficient_for_Maxwellian_electrons_m³_per_s": {"kT = 2 eV": 1.4e-15, "kT = 3 eV": 9.3e-15, "kT = 5 eV": 5e-14, "kT = 10 eV": 2.1e-13}, "agreement": "Its first level, at 8.12 eV, is 2% below ωB97M-V's vertical ionisation energy without its spin–orbit shift. Its peak is 15% above that on Hartree–Fock's levels, and its rate at kT = 3 eV is 34% above theirs."}, "in_ωB97M-V": {"dipole_moment_D": 0.47, "mean_polarisability_Å³": 22.9}, "atoms_in_ωB97X-D3(BJ)_Å": "Re 0.000 0.000 0.000; I -1.360 1.619 -1.412; I -1.736 -0.415 1.812; I 2.364 -0.914 -0.313", "run_times": ["ωB97X-D3(BJ) relaxations of a neutral species, with its vibrations, and its single points in four functionals and with spin–orbit coupling, and its ions at that structure, its Hartree–Fock orbitals and its dipole in small fields, in PySCF (4 atoms): 1,656 s on 8 vCPUs (AMD EPYC).", "ωB97X-D3(BJ) single points of a neutral and its cation, with the neutral's Hartree–Fock orbitals and G0W0 levels, in PySCF (4 atoms): 129 s on 8 vCPUs (AMD EPYC)."]}